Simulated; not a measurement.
{"formula": "La2Zn15In2", "space_group": "R-3m", "property": "Bader charges", "method": {"name": "r²SCAN, with Bader's analysis of the density", "program": "our DFT code", "known_error": "In our tests on over 100 crystals, our DFT code's and VASP's mean charges of an element differed by 0.01 e in the median, and by about 0.3 e at most, in perchlorates, where our DFT code's match a calculation with all the electrons."}, "notes": ["Sites are numbered by element in the order of the structure's list, and are given only where an element's atoms differ by 0.05 e or more.", "A Bader charge is not an oxidation state: in a salt it's usually smaller, and in an alloy it also counts how the atoms share the space.", "Our own script averages the atoms' charges, and gives any maximum of the density on a bond between two like atoms of a non-metal or metalloid to those atoms.", "Electrons between the atoms, as in an electride, count as an atom's unless the density has a maximum there."], "structure": {"cell": {"a": 9.212, "c": 13.34}, "sites": [["La", "6c", 0, 0, 0.341], ["Zn", "9d", 0.5, 0, 0.5], ["Zn", "18f", 0.3022, 0, 0], ["Zn", "18h", 0.1602, 0.8398, 0.4895], ["In", "6c", 0, 0, 0.1039]], "relaxed_in": "r²SCAN", "starting_structure": "a calculated one from the Alexandria database"}, "values": {"mean_charges_e": {"La": 1.37, "Zn": -0.17, "In": -0.1}, "charges_of_unlike_sites_e": {"Zn1": -0.11, "Zn2": -0.17, "Zn3": -0.2}, "mean_basin_volumes_Å3": {"La": 22.4, "Zn": 16.1, "In": 20.5}}, "ground_state": {"method": "r²SCAN", "program": "our DFT code", "energy_above_hull_meV_per_atom": 46, "magnetic_order": "none"}, "run_times": {"this_property": ["Our DFT code, r²SCAN single point with Bader charges (19 atoms, 7×7×7 k-mesh): 25 s on 16 vCPUs (Intel Xeon)."]}}